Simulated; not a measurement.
{"formula": "CaGa2As2O7", "space_group": "R32", "property": "surface energy and band edges", "of": {"face": "(1 0 -1 1)", "terminations": ["half a plane of O, with Ca at 0.18 Å beneath it as cut", "half a plane of O, with As at 0.84 Å beneath it as cut"]}, "method": {"name": "r²SCAN on a slab", "program": "dft"}, "notes": ["The cut leaves half of one plane on each side, and a face that ends in a whole plane can have very different values.", "The cut breaks 6.0 Ca–O (2.43 Å), 3.6 As–O (1.79 Å) and 1.2 Ga–O (1.86 Å) bonds per nm², for the two new faces together.", "The slab's two sides differ, so its energy and stress are their means, and any pair of numbers is in the order of the terminations.", "The slab is bare and stoichiometric. A learned potential (PET-OMat) chose its cut.", "The remaining notes are on the crystal's structure and ground state.", "The gap in r²SCAN is typically 20 to 30% too narrow, by our tests."], "caution": "Some of these results are doubtful; see the notes after them.", "structure": {"cell": {"a": 5.174, "c": 23.58}, "sites": [["Ca", "3a", 0, 0, 0], ["Ga", "6c", 0, 0, 0.425], ["As", "6c", 0, 0, 0.2317], ["O", "3b", 0, 0, 0.5], ["O", "18f", 0.0264, 0.3103, 0.2704]], "relaxed_in": "r²SCAN", "starting_structure": "a calculated one from the Open Quantum Materials Database", "slab": {"atoms": 120, "thickness_A": 22.0, "surface_cell": {"a": 8.41, "b": 10.35, "gamma": 72.1}}}, "values": {"mean_surface_energy_J_per_m2": null, "ionisation_energy_eV": null, "electron_affinity_eV": null}, "ground_state": {"method": "r²SCAN", "program": "dft", "energy_above_hull_meV_per_atom": 21, "magnetic_order": "none"}, "notes_on_the_results": {"notes": ["As cut, the slab has an electric field inside, from a polar cut or from charge that passes between its sides, and it wasn't relaxed. Another termination of this face needn't have one. Such a field tilts a slab's levels, and makes its energy depend on its thickness. So its figures are unreliable, and none is given as a value."], "on_the_method": {"known_error": "None applies, since it gives no value."}}, "run_times": {"this_property": ["The learned potential PET-OMat, first guess at the structure, which DFT may not use (12 atoms): 9 s on 4 vCPUs (AMD EPYC).", "The learned potential PET-OMat, screening and relaxations of candidate slabs, 3 runs (at most 128 atoms): from 86 s (1 face) to 15 min (13 faces) on 16 vCPUs (AMD EPYC), summing to 18 min.", "r²SCAN relaxation in a fixed cell, 6 runs (cell with vacuum): from 18 s (36 atoms, 8 k-points, 5 steps) to 2.1 min (120 atoms, 4 k-points, 15 steps) on 16 vCPUs (AMD EPYC), summing to 4.8 min.", "r²SCAN single point, 9 runs: from 15 s (36 atoms, 12 k-points, cell with vacuum) to 10 min (120 atoms, 42 k-points, cell with vacuum) on 16 vCPUs (AMD EPYC), summing to 17 min.", "r²SCAN single point, 6 runs: from 16 s (12 atoms, 84 k-points) to 38 s (24 atoms, 48 k-points) on 4 vCPUs (AMD EPYC), summing to 2.7 min.", "r²SCAN single point with band energies, 3 runs (cell with vacuum): from 70 s (60 atoms, 12 k-points, bands at 18 k-points) to 3.9 min (120 atoms, 8 k-points, bands at 18 k-points) on 16 vCPUs (AMD EPYC), summing to 7.0 min.", "r²SCAN single point with band energies, 2 runs (12 atoms, bands at 1 k-point): 6 s (32 k-points) and 7 s (49 k-points) on 4 vCPUs (AMD EPYC).", "HSE06 single point with band energies (12 atoms, 32 k-points, bands at 2 k-points): 23 s on 16 vCPUs (AMD EPYC).", "HSE06 single point, 2 runs (6 k-points, cell with vacuum): 55 s (36 atoms) and 94 s (48 atoms) on 16 vCPUs (AMD EPYC).", "Together these used 13 vCPU-hours.", "These runs were for 4 cuts of its faces together."]}}